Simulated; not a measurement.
{"formula": "Lu3NbO7", "space_group": "P-1", "property": "Seebeck coefficient against doping and temperature", "of": {"carriers": "holes"}, "method": {"name": "Boltzmann equation at a constant relaxation time, on r²SCAN's bands with spin–orbit coupling", "program": "The DFT code and BoltzTraP2 26.3.1", "known_error": "In our only tests with gaps over 1 eV in r²SCAN, on three oxides and TiCoSb, whose gaps reach 2.2 eV, it fell short of all 14 measured coefficients, typically by a third."}, "notes": ["r²SCAN puts lutetium's filled 4f level too high, which may make the holes too heavy. In our tests on 66 wide-gap oxides of Lu, their conductivity mass in r²SCAN was typically 1.5 times that on HSE06's bands, and in 20 it was over twice that.", "BoltzTraP2 interpolated the bands from 240 k-points that symmetry leaves distinct, and misses further points near the edges by about 1 meV.", "Each mass is that of one parabolic band with as many holes and the same conductivity or Seebeck coefficient.", "The values without an axis are for grains of all orientations side by side. In so low a symmetry the axes are the conductivity's principal ones, which are found anew at each doping and temperature.", "While one sign of carrier conducts, the coefficient depends on how the relaxation time changes with energy, and not on its length. The second set of values has scattering in proportion to the density of states, which in doped crystals missed measurements by more, nearly always falling short, and sometimes had the wrong sign.", "Doping only moves the Fermi level in the static crystal's bands, which is crude at 10²¹ per cm³. Phonon drag and polarons are left out, and whether the crystal can be so doped or so heated isn't calculated.", "The remaining notes are on the crystal's structure and ground state.", "In a wide-gap oxide of Ti, V, Nb, Ta, Mo or W, the gap in r²SCAN is typically 0 to 15% below the measured edge of absorption, by our tests."], "caution": "Some of these results are doubtful; see the notes after them.", "values": {"net_doping_per_cm3": [1e+18, 1e+19, 1e+20, 1e+21], "seebeck_coefficient_microvolt_per_K": {"300 K": [652, 454, 264, 110], "600 K": [758, 560, 362, 173], "900 K": [800, 602, 404, 208]}, "seebeck_coefficient_with_scattering_by_density_of_states_microvolt_per_K": {"300 K": [556, 358, 167, 10], "600 K": [678, 480, 283, 99], "900 K": [743, 544, 347, 157]}, "seebeck_coefficient_by_axis_microvolt_per_K": {"best conducting": {"300 K": [650, 452, 262, 108], "600 K": [755, 557, 360, 170], "900 K": [796, 598, 400, 203]}, "second": {"300 K": [643, 446, 257, 113], "600 K": [757, 559, 362, 177], "900 K": [809, 611, 413, 220]}, "third": {"300 K": [676, 479, 288, 119], "600 K": [772, 574, 376, 179], "900 K": [808, 609, 411, 212]}}, "conductivity_over_relaxation_time_1e18_per_ohm_m_s": {"300 K": [0.0085, 0.085, 0.79, 5.1], "600 K": [0.0039, 0.039, 0.38, 3.1], "900 K": [0.0025, 0.025, 0.25, 2.2]}, "conductivity_over_relaxation_time_by_axis_1e18_per_ohm_m_s": {"best conducting": {"300 K": [0.018, 0.18, 1.7, 11], "600 K": [0.008, 0.08, 0.78, 6.4], "900 K": [0.0051, 0.051, 0.5, 4.4]}, "second": {"300 K": [0.005, 0.05, 0.46, 3.0], "600 K": [0.0022, 0.022, 0.21, 1.8], "900 K": [0.0014, 0.014, 0.14, 1.3]}, "third": {"300 K": [0.0027, 0.027, 0.25, 1.8], "600 K": [0.0014, 0.014, 0.14, 1.2], "900 K": [0.00097, 0.0097, 0.096, 0.85]}}, "fermi_level_below_the_valence_band_top_eV": {"300 K": [-0.13, -0.07, -0.01, 0.07], "600 K": [-0.35, -0.23, -0.11, 0.02], "900 K": [-0.59, -0.41, -0.23, -0.04]}, "conductivity_mass_in_electron_masses": {"300 K": [3.3, 3.3, 3.6, 5.5], "600 K": [7.3, 7.3, 7.5, 9.1], "900 K": [11, 11, 12, 13]}, "seebeck_mass_in_electron_masses": {"300 K": [3.4, 3.4, 3.5, 4.0], "600 K": [3.9, 3.9, 3.9, 3.8], "900 K": [3.6, 3.6, 3.6, 3.4]}, "highest_power_factor_over_relaxation_time_1e10_W_per_m_K2_s": {"300 K": 7.2, "600 K": 9.4, "900 K": 9.4}, "doping_at_that_power_factor_per_cm3": {"300 K": 4e+20, "600 K": 8e+20, "900 K": 1e+21}, "seebeck_coefficient_at_that_power_factor_microvolt_per_K": {"300 K": 163, "600 K": 191, "900 K": 208}, "gap_of_these_bands_eV": 2.96}, "structure": {"cell": {"a": 6.228, "b": 6.35, "c": 7.438, "alpha": 73.33, "beta": 89.55, "gamma": 82.2}, "sites": [["Lu", "2i", 0.2651, 0.4609, 0.3851], ["Lu", "2i", 0.2675, 0.4527, 0.8953], ["Lu", "2i", 0.4539, 0.993, 0.749], ["Nb", "1a", 0, 0, 0], ["Nb", "1b", 0, 0, 0.5], ["O", "2i", 0.0729, 0.6614, 0.1104], ["O", "2i", 0.0789, 0.6765, 0.5447], ["O", "2i", 0.0963, 0.9482, 0.7641], ["O", "2i", 0.2937, 0.0687, 0.0204], ["O", "2i", 0.2948, 0.0742, 0.4467], ["O", "2i", 0.4441, 0.3463, 0.6661], ["O", "2i", 0.4632, 0.36, 0.1592]], "relaxed_in": "r²SCAN", "starting_structure": "a guess, made by putting other elements into another crystal's structure, and relaxing or resizing it with learned potentials"}, "ground_state": {"method": "r²SCAN", "program": "dft", "energy_above_hull_meV_per_atom": 27, "magnetic_order": "none"}, "notes_on_the_results": {"notes": ["The bands have a gap of 2.96 eV, against a gap of 3.07 eV without spin–orbit coupling.", "Within 0.3 eV of their top, the valence bands have maxima at Γ (one valley), at a point near k = (0.48, 0.18, −0.18) (2 valleys, 0.07 eV lower) and at the zone-boundary point k = (0.5, 0, 0) (one valley, 0.13 eV lower). Here k is in the reciprocal axes of the conventional cell. Valleys with a barrier of under 15 meV between them count as one.", "The highest power factor is sought among the dopings of 10¹⁷ to 10²¹ per cm³ that give the coefficient the carriers' own sign, and leave the Fermi level within 0.5 eV of the gap. At 900 K it is still rising at one of those limits."]}, "run_times": {"this_property": ["r²SCAN+SOC single point with band energies, 3 runs (22 atoms, 36 k-points): from 55 s (bands at 74 k-points) to 64 s (bands at 97 k-points) on 16 vCPUs (AMD EPYC), summing to 2.9 min.", "BoltzTraP2, band interpolation and Boltzmann transport (22 atoms, 26 bands, 240 irreducible k-points): 6 s on 4 vCPUs (Intel Xeon).", "BoltzTraP2, band interpolation and search for valleys (22 atoms, 26 bands, 240 irreducible k-points): 2 s on 4 vCPUs (Intel Xeon).", "Together these used 47 vCPU-minutes."]}}